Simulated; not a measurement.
{"material": "amorphous Hf₀.₆Zr₀.₄O₂ on Ge", "family": "amorphous insulators on silicon, germanium and other cubic channels", "design": {"channel": "Ge", "host": "Hf", "guest": "Zr", "share": 0.4, "nitrogen": 0}, "what": "one periodic stack of amorphous Hf₀.₆Zr₀.₄O₂ and Ge(001), with two interfaces", "formula": "Hf24Zr16Ge88O96", "method": "A stack is periodic, with two abrupt interfaces on Ge(001), and has no native oxide, interlayer, hydrogen or fixed charge. The insulator has just enough extra anions to take the electrons of the faces' cut bonds. The insulator was melted and quenched between the faces by the learned potential PET-MAD, with every mass set to 25 u, under restraints that keep the channel whole, its back bonds free of anions, the anions apart and the film unpolarised. Then r²SCAN relaxed it for up to about eight steps at one k-point, with the channel's inner planes held, and lined up the two sides by the potentials at their atoms. The insulator's edges are medians over 6 cells of the glass alone, which PET-MAD quenched and r²SCAN relaxed. They are from PBE0 with 1/ε∞ of exact exchange, in one snapshot of PET-MAD's zero-point and 300 K vibrations. The channel's edges are HSE06's at r²SCAN's lattice, with the valence edge raised as spin–orbit coupling raises r²SCAN's. The code is our DFT code, but for the channel's lattice and spin–orbit shift and the glass's ε∞, which are VASP's.", "check_against_measurements": {"summary": "This method failed its check, against internal photoemission from one group on 12 channels and photoemission from seven groups on silicon. Between channels, a change in the insulator's conduction edge over the channel's valence edge was 0.68 eV off (root mean square), where 0.5 was allowed and predicting no change gives 0.70. A change of insulator was 0.69 eV off for electrons, against 0.64, and 0.87 for holes, against 0.92. Without silica, both were about twice as far off as predicting no change. Against internal photoemission, the conduction edges of insulators other than silica lay 0.5 eV too low on silicon, on average, and 0.5 eV too high on germanium. Barriers for holes were 0.7 eV too high on average, and Al₂O₃'s and HfO₂'s on silicon 0.9 to 2.3 eV too high. Nine of the alloy channels weren't compared, SiGe among them. The channel's gap, which the barrier for electrons subtracts, is unchecked, as are the density, the permittivity and the bonds.", "properties": {}}, "caveats": ["The potential feels no long-range field, and it sets where the ions near the interface end up, and so the interface's dipole. Melting eight pairs again in r²SCAN moved their mean barriers by up to 0.7 eV, and the standard errors leave that out.", "A stack has a gap if r²SCAN gives it over 0.3 eV at its one k-point. The others are averaged in, and the mean is unsound if they are the majority.", "By our own rule, a cell is partly crystallised if its cations' strongest Bragg peak is over half a perfect crystal's. Glassy ones have 0.15 to 0.4 of it, and some lie between.", "The hybrid's gaps of these glasses can miss those of real films by about 2 eV either way. Silica's is 9.9 eV against a measured 8.9 (Afanas'ev and Stesmans, 2000)."], "against_photoemission": "This very pair wasn't compared. In the check's HfO₂ on Ge, the insulator's conduction edge over the channel's valence edge is 0.52 eV above one group's measured value, and the barrier for holes is within 0.1 eV of what follows from that group's gap of the insulator. This design may miss by another amount.", "this_stack": {"electron_barrier_ev": 2.586, "hole_barrier_ev": 2.593, "r2scan_gap_at_one_k_point_ev": 0.457}, "mean_of_all_stacks": {"electron_barrier_ev": 2.346, "hole_barrier_ev": 2.833, "percent_with_a_gap": 100.0}, "partly_crystallised": false, "strongest_bragg_peak_of_the_cations": 0.217, "mean_atom_of_the_channel_faces": {"bonds_to_insulator_anions": 1.938, "bonds_to_insulator_cations": 0.0, "bonds_along_the_face": 0.125, "share_with_under_four_bonds": 0.0}, "largest_force_left_ev_angstrom": 0.22, "quench_ps": 13.8, "structure_from_learned_potential": {"lattice_angstrom": [[11.361, 0.0, 0.0], [0.0, 11.361, 0.0], [0.0, 0.0, 31.312]], "sites_fractional": [["Ge", 0.9624, 0.9858, 0.4518], ["Ge", 0.2629, 0.2413, 0.4581], ["Ge", 0.9605, 0.4373, 0.4498], ["Ge", 0.2741, 0.7737, 0.4466], ["Ge", 0.5109, 0.9489, 0.4583], ["Ge", 0.7792, 0.3023, 0.4668], ["Ge", 0.4616, 0.4724, 0.4486], ["Ge", 0.78, 0.7339, 0.4565], ["Ge", 0.1248, 0.3526, 0.4097], ["Ge", 0.3921, 0.1093, 0.415], ["Ge", 0.1227, 0.8849, 0.4082], ["Ge", 0.3657, 0.6192, 0.4038], ["Ge", 0.6264, 0.366, 0.4121], ["Ge", 0.8548, 0.1341, 0.4084], ["Ge", 0.6345, 0.8442, 0.4078], ["Ge", 0.8887, 0.6089, 0.4067], ["Ge", 0.9949, 0.2401, 0.3626], ["Ge", 0.2535, 0.0065, 0.3647], ["Ge", 0.0031, 0.7496, 0.3634], ["Ge", 0.2381, 0.491, 0.3631], ["Ge", 0.501, 0.2438, 0.3656], ["Ge", 0.7446, 0.9933, 0.364], ["Ge", 0.497, 0.7416, 0.3615], ["Ge", 0.7448, 0.4976, 0.3641], ["Ge", 0.125, 0.125, 0.3175], ["Ge", 0.375, 0.375, 0.3175], ["Ge", 0.125, 0.625, 0.3175], ["Ge", 0.375, 0.875, 0.3175], ["Ge", 0.625, 0.125, 0.3175], ["Ge", 0.875, 0.375, 0.3175], ["Ge", 0.625, 0.625, 0.3175], ["Ge", 0.875, 0.875, 0.3175], ["Ge", 0.0, 0.0, 0.2721], ["Ge", 0.25, 0.25, 0.2721], ["Ge", 0.0, 0.5, 0.2721], ["Ge", 0.25, 0.75, 0.2721], ["Ge", 0.5, 0.0, 0.2721], ["Ge", 0.75, 0.25, 0.2721], ["Ge", 0.5, 0.5, 0.2721], ["Ge", 0.75, 0.75, 0.2721], ["Ge", 0.125, 0.375, 0.2268], ["Ge", 0.375, 0.125, 0.2268], ["Ge", 0.125, 0.875, 0.2268], ["Ge", 0.375, 0.625, 0.2268], ["Ge", 0.625, 0.375, 0.2268], ["Ge", 0.875, 0.125, 0.2268], ["Ge", 0.625, 0.875, 0.2268], ["Ge", 0.875, 0.625, 0.2268], ["Ge", 0.0, 0.25, 0.1814], ["Ge", 0.25, 0.0, 0.1814], ["Ge", 0.0, 0.75, 0.1814], ["Ge", 0.25, 0.5, 0.1814], ["Ge", 0.5, 0.25, 0.1814], ["Ge", 0.75, 0.0, 0.1814], ["Ge", 0.5, 0.75, 0.1814], ["Ge", 0.75, 0.5, 0.1814], ["Ge", 0.125, 0.125, 0.1361], ["Ge", 0.375, 0.375, 0.1361], ["Ge", 0.125, 0.625, 0.1361], ["Ge", 0.375, 0.875, 0.1361], ["Ge", 0.625, 0.125, 0.1361], ["Ge", 0.875, 0.375, 0.1361], ["Ge", 0.625, 0.625, 0.1361], ["Ge", 0.875, 0.875, 0.1361], ["Ge", 0.0095, 0.9932, 0.0884], ["Ge", 0.2486, 0.2469, 0.0918], ["Ge", 0.9973, 0.5043, 0.09], ["Ge", 0.2581, 0.7461, 0.0919], ["Ge", 0.5007, 0.0044, 0.0913], ["Ge", 0.7513, 0.2474, 0.0862], ["Ge", 0.5077, 0.4993, 0.0893], ["Ge", 0.7519, 0.7555, 0.0865], ["Ge", 0.1301, 0.378, 0.0492], ["Ge", 0.3772, 0.1296, 0.0467], ["Ge", 0.147, 0.8677, 0.0435], ["Ge", 0.3887, 0.632, 0.0458], ["Ge", 0.6279, 0.3835, 0.0386], ["Ge", 0.8915, 0.1224, 0.0425], ["Ge", 0.6292, 0.8966, 0.043], ["Ge", 0.892, 0.6378, 0.0399], ["Ge", 0.9937, 0.2795, 0.001], ["Ge", 0.2876, 0.9828, 0.9978], ["Ge", 0.072, 0.7093, 0.9963], ["Ge", 0.2642, 0.495, 0.0072], ["Ge", 0.4611, 0.2834, 0.0001], ["Ge", 0.7757, 0.9967, 0.9934], ["Ge", 0.4917, 0.7793, 0.9994], ["Ge", 0.7758, 0.5028, 0.9943], ["O", 0.1579, 0.3345, 0.7939], ["Hf", 0.1215, 0.7365, 0.5392], ["O", 0.7311, 0.0966, 0.5793], ["Hf", 0.8787, 0.7439, 0.6022], ["O", 0.976, 0.9151, 0.833], ["O", 0.4359, 0.9781, 0.7516], ["O", 0.8505, 0.9041, 0.5684], ["Hf", 0.1198, 0.0726, 0.5494], ["Zr", 0.2968, 0.8941, 0.722], ["Hf", 0.6752, 0.6783, 0.8123], ["O", 0.9893, 0.0397, 0.9166], ["O", 0.7988, 0.0989, 0.8553], ["O", 0.9189, 0.6931, 0.711], ["Hf", 0.5429, 0.6826, 0.7072], ["O", 0.5442, 0.5551, 0.8212], ["Zr", 0.4725, 0.8333, 0.8967], ["Hf", 0.6778, 0.2462, 0.6925], ["Zr", 0.8469, 0.5273, 0.7209], ["O", 0.4564, 0.0255, 0.8813], ["O", 0.4891, 0.5367, 0.4976], ["O", 0.7957, 0.8561, 0.6433], ["Hf", 0.7267, 0.7651, 0.9261], ["O", 0.2336, 0.6897, 0.7925], ["O", 0.9181, 0.1621, 0.779], ["Hf", 0.0967, 0.6474, 0.683], ["Hf", 0.3962, 0.1632, 0.7276], ["O", 0.6469, 0.0537, 0.8012], ["O", 0.3324, 0.2844, 0.6779], ["O", 0.3933, 0.6808, 0.8839], ["O", 0.2306, 0.0687, 0.9572], ["Zr", 0.7368, 0.4302, 0.8857], ["O", 0.6128, 0.9666, 0.5007], ["O", 0.989, 0.1017, 0.592], ["O", 0.1929, 0.1714, 0.5005], ["Hf", 0.3217, 0.0138, 0.834], ["O", 0.8763, 0.3825, 0.9949], ["O", 0.3906, 0.8798, 0.9695], ["O", 0.6561, 0.8274, 0.7088], ["O", 0.8139, 0.858, 0.9711], ["O", 0.3057, 0.4933, 0.8214], ["O", 0.759, 0.1789, 0.5024], ["O", 0.1491, 0.905, 0.5453], ["Zr", 0.6801, 0.2711, 0.5658], ["Hf", 0.6776, 0.2203, 0.8189], ["O", 0.4002, 0.8531, 0.8357], ["O", 0.5372, 0.756, 0.7758], ["Zr", 0.3535, 0.4648, 0.6968], ["Hf", 0.1834, 0.4846, 0.5963], ["O", 0.3865, 0.8581, 0.4732], ["Hf", 0.9799, 0.3155, 0.8097], ["O", 0.3422, 0.1474, 0.7899], ["O", 0.8608, 0.3601, 0.9134], ["O", 0.6251, 0.7557, 0.8697], ["O", 0.1635, 0.588, 0.9781], ["O", 0.9541, 0.6934, 0.5458], ["Hf", 0.6316, 0.4775, 0.6432], ["O", 0.0215, 0.2179, 0.8639], ["O", 0.7537, 0.8333, 0.7908], ["O", 0.068, 0.7904, 0.9495], ["O", 0.9867, 0.4851, 0.5015], ["O", 0.4475, 0.5618, 0.7424], ["Zr", 0.2026, 0.1863, 0.6505], ["Zr", 0.0904, 0.8201, 0.7907], ["Hf", 0.7753, 0.0085, 0.523], ["O", 0.3945, 0.3419, 0.7527], ["O", 0.0359, 0.7245, 0.63], ["O", 0.7819, 0.6007, 0.5984], ["O", 0.4075, 0.7886, 0.6935], ["O", 0.5823, 0.4523, 0.5811], ["O", 0.0368, 0.4747, 0.844], ["O", 0.0399, 0.242, 0.9492], ["O", 0.9546, 0.9677, 0.6738], ["O", 0.5302, 0.2621, 0.5335], ["O", 0.2842, 0.0552, 0.6935], ["O", 0.2317, 0.551, 0.652], ["Hf", 0.3915, 0.6632, 0.822], ["O", 0.2278, 0.6262, 0.5645], ["O", 0.005, 0.4905, 0.5873], ["Zr", 0.9444, 0.3783, 0.6334], ["O", 0.7926, 0.4001, 0.6772], ["O", 0.5561, 0.1294, 0.7084], ["O", 0.5243, 0.3142, 0.8191], ["O", 0.5599, 0.7215, 0.9534], ["O", 0.0996, 0.7443, 0.8581], ["Hf", 0.4529, 0.412, 0.5418], ["O", 0.9883, 0.5056, 0.6756], ["Zr", 0.1505, 0.142, 0.9071], ["O", 0.7558, 0.1041, 0.9505], ["Zr", 0.8439, 0.9924, 0.8021], ["O", 0.565, 0.3931, 0.6998], ["O", 0.3578, 0.3637, 0.474], ["O", 0.9638, 0.0439, 0.5044], ["Zr", 0.8812, 0.1814, 0.9043], ["O", 0.9691, 0.9285, 0.7534], ["O", 0.2242, 0.9352, 0.784], ["Hf", 0.5586, 0.4312, 0.7685], ["O", 0.7588, 0.6475, 0.5007], ["O", 0.7454, 0.5614, 0.9405], ["O", 0.4752, 0.5615, 0.6592], ["O", 0.6862, 0.2956, 0.7589], ["O", 0.2813, 0.201, 0.8673], ["O", 0.1498, 0.7869, 0.7199], ["Zr", 0.8503, 0.5219, 0.5431], ["O", 0.3562, 0.3893, 0.9786], ["Hf", 0.6029, 0.9291, 0.7576], ["Zr", 0.3243, 0.3117, 0.8181], ["O", 0.8067, 0.3424, 0.8321], ["O", 0.6277, 0.9236, 0.9228], ["O", 0.3074, 0.3859, 0.5732], ["O", 0.0759, 0.1858, 0.6957], ["O", 0.8311, 0.1629, 0.6695], ["O", 0.954, 0.4365, 0.7616], ["O", 0.2303, 0.1071, 0.5962], ["O", 0.1711, 0.7076, 0.4802], ["O", 0.7427, 0.3978, 0.5117], ["O", 0.6359, 0.2837, 0.6314], ["Hf", 0.8382, 0.851, 0.7062], ["O", 0.6532, 0.2563, 0.8868], ["O", 0.1857, 0.9834, 0.8742], ["O", 0.5021, 0.1895, 0.9577], ["O", 0.7038, 0.5576, 0.7626], ["O", 0.8446, 0.8806, 0.4703], ["O", 0.1132, 0.3253, 0.6261], ["Hf", 0.9647, 0.6295, 0.853], ["O", 0.6937, 0.6092, 0.681], ["O", 0.9995, 0.6564, 0.7916], ["O", 0.7896, 0.5766, 0.85], ["O", 0.7722, 0.0081, 0.7352], ["O", 0.8263, 0.3646, 0.5856], ["Hf", 0.1487, 0.5252, 0.7888], ["Zr", 0.59, 0.1019, 0.9153], ["Hf", 0.9446, 0.0978, 0.7171], ["O", 0.1977, 0.5231, 0.728], ["Zr", 0.0332, 0.8753, 0.8963], ["Hf", 0.8575, 0.0251, 0.6207], ["O", 0.8811, 0.7606, 0.8924]]}, "structure_after_r2scan": {"lattice_angstrom": [[11.361, 0.0, 0.0], [0.0, 11.361, 0.0], [0.0, 0.0, 31.312]], "sites_fractional": [["Ge", 0.9638, 0.9882, 0.4553], ["Ge", 0.2618, 0.248, 0.4586], ["Ge", 0.9603, 0.4478, 0.4535], ["Ge", 0.2751, 0.7758, 0.4478], ["Ge", 0.5038, 0.956, 0.4588], ["Ge", 0.7748, 0.3205, 0.4682], ["Ge", 0.463, 0.4797, 0.4481], ["Ge", 0.7775, 0.7387, 0.4577], ["Ge", 0.1221, 0.3592, 0.4123], ["Ge", 0.3901, 0.1154, 0.4162], ["Ge", 0.1234, 0.8868, 0.4085], ["Ge", 0.3651, 0.6239, 0.4028], ["Ge", 0.6281, 0.372, 0.4106], ["Ge", 0.8684, 0.1185, 0.4036], ["Ge", 0.6299, 0.8475, 0.4103], ["Ge", 0.8894, 0.6154, 0.4088], ["Ge", 0.9982, 0.2463, 0.3627], ["Ge", 0.255, 0.0093, 0.365], ["Ge", 0.0034, 0.7507, 0.3638], ["Ge", 0.2376, 0.4916, 0.3633], ["Ge", 0.5012, 0.2455, 0.3657], ["Ge", 0.7399, 0.9902, 0.3639], ["Ge", 0.4991, 0.7445, 0.3613], ["Ge", 0.7489, 0.5029, 0.364], ["Ge", 0.125, 0.125, 0.3175], ["Ge", 0.375, 0.375, 0.3175], ["Ge", 0.125, 0.625, 0.3175], ["Ge", 0.375, 0.875, 0.3175], ["Ge", 0.625, 0.125, 0.3175], ["Ge", 0.875, 0.375, 0.3175], ["Ge", 0.625, 0.625, 0.3175], ["Ge", 0.875, 0.875, 0.3175], ["Ge", 0.0, 0.0, 0.2721], ["Ge", 0.25, 0.25, 0.2721], ["Ge", 0.0, 0.5, 0.2721], ["Ge", 0.25, 0.75, 0.2721], ["Ge", 0.5, 0.0, 0.2721], ["Ge", 0.75, 0.25, 0.2721], ["Ge", 0.5, 0.5, 0.2721], ["Ge", 0.75, 0.75, 0.2721], ["Ge", 0.125, 0.375, 0.2268], ["Ge", 0.375, 0.125, 0.2268], ["Ge", 0.125, 0.875, 0.2268], ["Ge", 0.375, 0.625, 0.2268], ["Ge", 0.625, 0.375, 0.2268], ["Ge", 0.875, 0.125, 0.2268], ["Ge", 0.625, 0.875, 0.2268], ["Ge", 0.875, 0.625, 0.2268], ["Ge", 0.0, 0.25, 0.1814], ["Ge", 0.25, 0.0, 0.1814], ["Ge", 0.0, 0.75, 0.1814], ["Ge", 0.25, 0.5, 0.1814], ["Ge", 0.5, 0.25, 0.1814], ["Ge", 0.75, 0.0, 0.1814], ["Ge", 0.5, 0.75, 0.1814], ["Ge", 0.75, 0.5, 0.1814], ["Ge", 0.125, 0.125, 0.1361], ["Ge", 0.375, 0.375, 0.1361], ["Ge", 0.125, 0.625, 0.1361], ["Ge", 0.375, 0.875, 0.1361], ["Ge", 0.625, 0.125, 0.1361], ["Ge", 0.875, 0.375, 0.1361], ["Ge", 0.625, 0.625, 0.1361], ["Ge", 0.875, 0.875, 0.1361], ["Ge", 0.003, 0.998, 0.0886], ["Ge", 0.2448, 0.2495, 0.0933], ["Ge", 0.9921, 0.5071, 0.0905], ["Ge", 0.2524, 0.7502, 0.0929], ["Ge", 0.4961, 0.0076, 0.0922], ["Ge", 0.7471, 0.2483, 0.0867], ["Ge", 0.5061, 0.5004, 0.0896], ["Ge", 0.7474, 0.7593, 0.0876], ["Ge", 0.1213, 0.375, 0.0505], ["Ge", 0.3679, 0.1294, 0.0481], ["Ge", 0.1358, 0.8692, 0.0448], ["Ge", 0.3799, 0.6315, 0.048], ["Ge", 0.6218, 0.3796, 0.0383], ["Ge", 0.8793, 0.1224, 0.0412], ["Ge", 0.6177, 0.8946, 0.0439], ["Ge", 0.8799, 0.6394, 0.0407], ["Ge", 0.9824, 0.2828, 0.0015], ["Ge", 0.2716, 0.9865, 0.0002], ["Ge", 0.0588, 0.711, 0.9986], ["Ge", 0.254, 0.4962, 0.0104], ["Ge", 0.4499, 0.282, 0.0019], ["Ge", 0.7553, 0.9967, 0.994], ["Ge", 0.4743, 0.7805, 0.002], ["Ge", 0.7671, 0.5022, 0.9957], ["O", 0.1212, 0.3375, 0.7964], ["Hf", 0.116, 0.7535, 0.5384], ["O", 0.7347, 0.1249, 0.5742], ["Hf", 0.8631, 0.7637, 0.6001], ["O", 0.9394, 0.9224, 0.8361], ["O", 0.3974, 0.9816, 0.7523], ["O", 0.8368, 0.9241, 0.5679], ["Hf", 0.1146, 0.087, 0.5506], ["Zr", 0.2559, 0.8996, 0.7244], ["Hf", 0.6367, 0.6796, 0.8144], ["O", 0.9621, 0.039, 0.921], ["O", 0.7523, 0.0987, 0.8605], ["O", 0.8782, 0.6992, 0.7134], ["Hf", 0.503, 0.6893, 0.7087], ["O", 0.5039, 0.561, 0.8226], ["Zr", 0.442, 0.8352, 0.8988], ["Hf", 0.6364, 0.2493, 0.6957], ["Zr", 0.8087, 0.5307, 0.7238], ["O", 0.4253, 0.0247, 0.8839], ["O", 0.4904, 0.5436, 0.4972], ["O", 0.7761, 0.8736, 0.6429], ["Hf", 0.6969, 0.7649, 0.9278], ["O", 0.1953, 0.6925, 0.7956], ["O", 0.882, 0.1651, 0.7816], ["Hf", 0.0612, 0.6536, 0.6859], ["Hf", 0.3483, 0.1708, 0.7288], ["O", 0.6074, 0.0611, 0.8021], ["O", 0.2781, 0.2872, 0.6817], ["O", 0.3566, 0.6853, 0.8871], ["O", 0.209, 0.0708, 0.9602], ["Zr", 0.7004, 0.4256, 0.8911], ["O", 0.6033, 0.9765, 0.5018], ["O", 0.9913, 0.1102, 0.6], ["O", 0.193, 0.1827, 0.5026], ["Hf", 0.2893, 0.0144, 0.8357], ["O", 0.8955, 0.4122, 0.9978], ["O", 0.3716, 0.8806, 0.9732], ["O", 0.6241, 0.8323, 0.71], ["O", 0.792, 0.8592, 0.9706], ["O", 0.2684, 0.4959, 0.8248], ["O", 0.76, 0.1701, 0.4827], ["O", 0.147, 0.9216, 0.5457], ["Zr", 0.6569, 0.2901, 0.5727], ["Hf", 0.6389, 0.2258, 0.8211], ["O", 0.37, 0.8547, 0.8371], ["O", 0.5024, 0.7589, 0.7759], ["Zr", 0.3109, 0.4674, 0.6993], ["Hf", 0.1597, 0.4986, 0.5965], ["O", 0.3825, 0.8634, 0.475], ["Hf", 0.9458, 0.3174, 0.8119], ["O", 0.3024, 0.1504, 0.7915], ["O", 0.806, 0.3426, 0.9253], ["O", 0.5918, 0.7553, 0.8722], ["O", 0.1541, 0.5921, 0.9821], ["O", 0.9504, 0.7089, 0.547], ["Hf", 0.5891, 0.4809, 0.6474], ["O", 0.9908, 0.2151, 0.8655], ["O", 0.7116, 0.8405, 0.7955], ["O", 0.0474, 0.7888, 0.9513], ["O", 0.9838, 0.4897, 0.5062], ["O", 0.4088, 0.5667, 0.7439], ["Zr", 0.1508, 0.1864, 0.6496], ["Zr", 0.0506, 0.8234, 0.7927], ["Hf", 0.7655, 0.0254, 0.5196], ["O", 0.3531, 0.347, 0.7549], ["O", 0.0065, 0.7409, 0.6357], ["O", 0.7649, 0.6273, 0.5945], ["O", 0.3666, 0.7929, 0.6959], ["O", 0.5572, 0.4639, 0.5834], ["O", 0.9992, 0.4768, 0.8473], ["O", 0.0209, 0.2472, 0.949], ["O", 0.9323, 0.9847, 0.6772], ["O", 0.5183, 0.273, 0.5351], ["O", 0.2242, 0.0634, 0.6982], ["O", 0.1949, 0.5558, 0.6553], ["Hf", 0.3518, 0.6662, 0.8251], ["O", 0.2057, 0.6529, 0.5734], ["O", 0.9824, 0.5022, 0.5922], ["Zr", 0.9248, 0.3781, 0.6411], ["O", 0.7581, 0.3973, 0.6834], ["O", 0.5083, 0.1397, 0.7095], ["O", 0.4848, 0.3202, 0.82], ["O", 0.5342, 0.7187, 0.9555], ["O", 0.0604, 0.745, 0.8588], ["Hf", 0.4355, 0.4223, 0.5401], ["O", 0.9539, 0.511, 0.6804], ["Zr", 0.1246, 0.1386, 0.9097], ["O", 0.7282, 0.1039, 0.9526], ["Zr", 0.8061, 0.9951, 0.8046], ["O", 0.5231, 0.3953, 0.7024], ["O", 0.3577, 0.3721, 0.4731], ["O", 0.9628, 0.0561, 0.5064], ["Zr", 0.8557, 0.1784, 0.9055], ["O", 0.9267, 0.9298, 0.7559], ["O", 0.1868, 0.9366, 0.7872], ["Hf", 0.5186, 0.4367, 0.7701], ["O", 0.758, 0.6473, 0.5007], ["O", 0.7247, 0.5614, 0.9433], ["O", 0.4359, 0.5649, 0.6614], ["O", 0.6498, 0.3007, 0.7618], ["O", 0.2501, 0.2, 0.869], ["O", 0.1109, 0.7898, 0.7246], ["Zr", 0.8439, 0.5308, 0.5478], ["O", 0.3473, 0.3911, 0.9818], ["Hf", 0.5658, 0.9326, 0.7591], ["Zr", 0.2893, 0.314, 0.8204], ["O", 0.7768, 0.3367, 0.8397], ["O", 0.599, 0.9225, 0.925], ["O", 0.2846, 0.4103, 0.5682], ["O", 0.9922, 0.2297, 0.6857], ["O", 0.7753, 0.1529, 0.6695], ["O", 0.9124, 0.4379, 0.7655], ["O", 0.2223, 0.1244, 0.5981], ["O", 0.1801, 0.7052, 0.4832], ["O", 0.7437, 0.3891, 0.5182], ["O", 0.596, 0.2905, 0.6344], ["Hf", 0.8064, 0.8587, 0.7062], ["O", 0.603, 0.2655, 0.8871], ["O", 0.1563, 0.9804, 0.877], ["O", 0.4818, 0.1843, 0.9598], ["O", 0.666, 0.5591, 0.7653], ["O", 0.8421, 0.8891, 0.4722], ["O", 0.0965, 0.3378, 0.6238], ["Hf", 0.9234, 0.6299, 0.8537], ["O", 0.6559, 0.6104, 0.6827], ["O", 0.9606, 0.6579, 0.793], ["O", 0.7494, 0.5748, 0.8529], ["O", 0.7359, 0.0154, 0.737], ["O", 0.7982, 0.3844, 0.5961], ["Hf", 0.1129, 0.5284, 0.792], ["Zr", 0.5656, 0.1003, 0.9151], ["Hf", 0.8967, 0.1113, 0.7176], ["O", 0.1601, 0.5266, 0.7316], ["Zr", 0.0007, 0.8727, 0.8988], ["Hf", 0.8409, 0.0382, 0.6204], ["O", 0.8498, 0.7599, 0.8945]]}, "definitions": "The barrier for holes is the channel's valence edge less the insulator's, and that for electrons is the insulator's conduction edge less the channel's. By our own rule, the glass's valence edge passes over one filled level for every 20 anions, which in oxides usually puts it 0.2 to 0.7 eV under the highest, and with nitrogen can put it further. Its conduction edge passes over up to as many empty levels that are spread over fewer than ten atoms.", "run_times": ["r²SCAN and HSE06 on the channel's crystal in our DFT code (8 atoms): 44 s on 16 vCPUs (Intel Xeon).", "melt, quench and vibrations of the glass with PET-MAD, 6 runs (99 atoms): 1,323 to 3,395 s each on 4 vCPUs (AMD EPYC, Intel Xeon).", "r²SCAN relaxation of the glass in our DFT code, 6 runs (99 atoms): 97 to 280 s each on 16 vCPUs (AMD EPYC, Intel Xeon).", "levels of the glass in our DFT code, once with HSE06 and twice with dielectric-dependent PBE0, 6 runs (99 atoms): 339 to 911 s each on 16 vCPUs (AMD EPYC, Intel Xeon).", "melt and quench of the insulator on the channel with PET-MAD, 10 runs (224 atoms): 1,032 to 2,137 s each on 16 vCPUs (AMD EPYC).", "r²SCAN relaxation of the stack in our DFT code, 10 runs (224 atoms): 216 to 838 s each on 16 vCPUs (AMD EPYC, Intel Xeon)."]}